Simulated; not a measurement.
{"material": "amorphous SiO₂/largely crystalline HfO₂ with an oxide layer of Nb", "family": "dipole layers between amorphous silica and largely crystalline hafnia", "design": {"dopant": "Nb", "codopant": null, "share": 50}, "added_cations_1e14_per_cm2": {"Nb": 7.26}, "method": "Learned potentials made this structure. NEP89 quenched the two films, and PET-MAD relaxed them, and then, with every mass set to 25 u, melted the middle of the stack at 5000 K, held it at 3200 K for 4.5 ps, cooled it to 1400 K in 9 ps and then to 100 K, and relaxed it. r²SCAN at 500 eV (PAW, Γ point, dipole correction) then relaxed it for up to 12 steps, towards 0.12 eV/Å. Atoms tagged 0 stayed where the potentials put them, and those tagged 2 moved as one body. The undoped stacks' and crystalline oxides' values were calculated beforehand in the DFT code, with the same PAW files. A threshold shift is the vacuum step of a blank, which is the same stack with a layer of HfO₂, less this stack's.", "check_against_measurements": "This method missed its check: for six elements, differences between mean shifts were 0.32 V off, where 0.25 was allowed and predicting no change gives 0.44. That supports a large change's direction, and not its size. The other quantities are unchecked. No measured shift was compared for Nb.", "limits": "There is no silicon channel, gate metal or fixed charge, and the layer was put at the interface by hand. The potentials have no explicit long-range electrostatics. PET-MAD's energies favour large dipoles more than r²SCAN's do, so it probably exaggerates differences between layers. The slab's free faces can set its gap. The melt's height is fixed by an assumed volume for each oxide, which the added thickness mostly repeats.", "note": "This is one small glass. Its step scatters from glass to glass by 0.6 to 1.2 V, depending on the layer, so only the mean of many is a prediction. A state's shares are as the DFT code divides it among the atoms, and another division would give other shares.", "zero_of_the_shifts": "The blank only adds HfO₂ to HfO₂, which should shift nothing, yet its vacuum step lies 0.26 ± 0.05 V from that of the stack with no layer, for an unknown cause. So the zero of these shifts is unsure by about that much, and those from the blank were mostly more negative than the measured ones. This layer's mean shift is negative from the blank and positive from the stack with no layer, so the calculation doesn't show which way it moves a threshold.", "threshold_shift_of_all_cells_V": {"mean": -0.194, "standard_error": 0.054, "cells": 128, "mean_from_the_stack_with_no_layer": 0.071}, "r2SCAN": {"vacuum_step_hafnia_less_silica_eV": 0.58, "slab_gap_eV": 1.125, "highest_filled_state_shares": {"Si": 0.0, "O": 0.95, "Hf": 0.05, "Nb": 0.0}, "lowest_empty_state_shares": {"Si": 0.03, "O": 0.31, "Hf": 0.0, "Nb": 0.66}, "threshold_shift_V": -2.185, "largest_force_left_eV_per_angstrom": 0.054, "dopants": {"Nb": {"effective_coordination_number": 4.78, "oxygen_bond_angstrom": 1.921, "share_of_its_oxygens_on_Si": 0.32, "share_of_its_oxygens_on_Hf": 0.7}}, "Si_O_Si_bridges": 40, "oxygens_on_one_Si": 16, "O_O_bonds": 0}, "structure_from_the_learned_potentials": {"cell_angstrom": [10.5, 10.5, 30.0], "elements": "Si Si O O Si O O Si O Si Si Si O O O O Si Si O O O O Si O O O O O Si O Si O O O O O Si O Si O Si O O O O O O O O O Si O Si Si Si Si O Si O O O O O Si Si O O O O O O Si O Hf O Hf O O O O O O O O O Hf O Hf Hf O O O O O O Hf Hf O Hf Hf O O O O O O Hf Hf O Hf Hf Hf O O Hf O Hf O O Hf O Hf O O Hf Hf O Hf O O O O O O Hf O O O O Hf O Hf O O O O O O O O O Nb O O O O Nb O O Nb O Nb O Nb Nb O Nb O O Nb O O", "tags": "0110000100011010001011010101101001010110101110000001011100011110110101012221211111212112122112121111211222211121222122222222121122211122112211111111111111111111111111111111", "positions_angstrom": [[4.136, 7.156, 6.417], [9.259, 7.999, 15.595], [3.35, 1.393, 13.207], [8.192, 3.64, 8.736], [0.783, 10.255, 6.069], [3.46, 0.611, 9.101], [5.888, 6.121, 8.636], [3.868, 6.394, 11.663], [10.328, 5.417, 8.014], [1.398, 2.364, 6.563], [1.23, 7.497, 5.988], [6.098, 5.486, 13.552], [4.291, 9.614, 14.205], [1.045, 3.868, 6.139], [2.1, 3.429, 9.584], [9.166, 0.664, 8.934], [3.33, 0.616, 7.494], [4.938, 7.411, 9.033], [5.025, 6.415, 12.776], [4.761, 0.127, 6.955], [5.952, 0.611, 10.145], [3.553, 3.015, 15.065], [5.347, 4.935, 7.614], [3.992, 10.165, 11.489], [4.253, 4.158, 8.523], [8.553, 9.338, 16.212], [7.31, 9.97, 7.17], [0.984, 6.446, 10.173], [8.73, 6.682, 12.895], [4.71, 5.647, 6.298], [8.756, 2.376, 9.642], [0.608, 2.029, 7.944], [0.932, 1.259, 5.434], [1.222, 1.212, 10.807], [3.703, 7.352, 7.976], [3.707, 4.924, 11.035], [5.804, 9.42, 7.238], [4.237, 2.424, 10.718], [6.07, 5.465, 16.598], [8.168, 1.87, 6.789], [0.98, 2.29, 9.596], [9.794, 10.191, 6.666], [1.857, 9.944, 13.107], [7.811, 2.208, 10.918], [2.428, 6.92, 12.259], [0.265, 6.257, 5.545], [1.03, 7.616, 7.618], [5.348, 8.243, 6.17], [2.071, 10.156, 7.088], [5.714, 8.797, 8.742], [7.937, 3.423, 7.162], [10.13, 2.976, 10.158], [8.584, 0.428, 7.412], [4.366, 0.817, 10.401], [3.627, 3.732, 9.956], [0.923, 7.012, 11.703], [6.418, 3.913, 6.985], [10.377, 4.962, 6.452], [2.784, 7.264, 5.56], [4.368, 7.412, 10.52], [10.288, 6.257, 12.596], [5.624, 3.959, 13.338], [6.155, 1.201, 12.744], [0.256, 6.779, 8.783], [6.953, 0.921, 11.387], [7.632, 5.517, 12.98], [2.973, 2.084, 6.864], [9.498, 7.85, 9.097], [0.846, 8.879, 5.218], [6.112, 5.997, 15.056], [8.918, 4.305, 6.207], [3.416, 10.26, 13.007], [3.554, 0.32, 24.718], [10.173, 7.318, 23.254], [6.04, 2.068, 22.954], [8.068, 5.281, 20.748], [6.037, 5.567, 22.962], [2.662, 0.297, 19.811], [5.763, 1.952, 15.519], [7.359, 3.222, 20.445], [10.093, 8.767, 19.122], [9.224, 5.821, 19.164], [0.788, 9.066, 22.962], [6.223, 6.827, 17.455], [0.786, 5.569, 22.968], [7.459, 0.111, 17.74], [1.217, 3.2, 13.421], [2.26, 2.069, 24.346], [1.044, 1.266, 12.851], [8.802, 3.817, 24.723], [8.763, 2.073, 22.759], [4.718, 8.807, 18.921], [5.049, 0.378, 21.056], [3.516, 2.075, 22.762], [0.995, 1.427, 15.367], [10.173, 3.818, 23.251], [0.343, 2.161, 17.562], [4.799, 3.75, 21.242], [9.149, 4.891, 17.365], [9.195, 2.189, 20.454], [6.038, 9.067, 22.959], [2.192, 3.026, 17.157], [0.762, 0.105, 17.611], [3.514, 9.066, 22.766], [3.551, 3.818, 24.721], [8.76, 5.567, 22.766], [2.259, 5.567, 24.351], [3.747, 9.302, 20.576], [9.349, 3.18, 18.503], [8.679, 8.989, 20.52], [2.259, 9.066, 24.35], [5.589, 2.183, 20.149], [8.802, 0.32, 24.713], [8.8, 7.318, 24.724], [7.508, 9.066, 24.347], [7.4, 7.37, 20.781], [10.176, 0.318, 23.246], [6.361, 3.817, 24.772], [3.511, 5.567, 22.764], [7.51, 2.069, 24.343], [3.551, 7.317, 24.719], [4.926, 0.318, 23.248], [6.363, 0.32, 24.772], [1.111, 3.816, 24.778], [0.665, 6.847, 19.716], [7.508, 5.566, 24.349], [7.354, 8.854, 18.854], [3.9, 5.391, 20.559], [1.113, 0.319, 24.772], [1.11, 7.32, 24.782], [6.36, 7.318, 24.775], [10.112, 0.102, 21.079], [9.741, 3.977, 21.169], [5.968, 1.472, 18.173], [4.922, 3.818, 23.247], [8.762, 9.064, 22.764], [4.211, 3.102, 19.0], [9.931, 7.346, 21.208], [0.788, 2.07, 22.959], [4.923, 7.316, 23.248], [9.83, 0.51, 13.642], [4.296, 2.533, 17.137], [9.26, 6.633, 16.378], [1.249, 6.22, 17.771], [3.582, 0.565, 16.758], [0.527, 1.751, 19.523], [1.9, 8.465, 20.053], [8.264, 7.486, 11.512], [4.632, 7.326, 21.035], [6.011, 9.664, 16.549], [8.092, 0.573, 19.636], [6.028, 7.416, 19.277], [8.049, 10.204, 11.384], [0.209, 8.753, 15.307], [1.947, 5.55, 20.414], [4.619, 4.718, 16.764], [0.915, 10.27, 19.479], [9.06, 1.171, 16.709], [0.256, 8.546, 11.494], [10.139, 0.087, 15.462], [3.345, 7.859, 16.446], [5.006, 2.306, 13.95], [3.853, 6.264, 18.687], [9.128, 8.848, 10.659], [2.94, 6.153, 17.073], [8.621, 7.712, 14.1], [4.293, 9.529, 16.146], [2.257, 5.353, 15.349], [7.295, 4.468, 16.877], [1.677, 3.607, 15.207], [6.158, 5.534, 19.808], [10.458, 3.826, 16.177]]}, "structure_after_r2SCAN": {"cell_angstrom": [10.5, 10.5, 30.0], "elements": "Si Si O O Si O O Si O Si Si Si O O O O Si Si O O O O Si O O O O O Si O Si O O O O O Si O Si O Si O O O O O O O O O Si O Si Si Si Si O Si O O O O O Si Si O O O O O O Si O Hf O Hf O O O O O O O O O Hf O Hf Hf O O O O O O Hf Hf O Hf Hf O O O O O O Hf Hf O Hf Hf Hf O O Hf O Hf O O Hf O Hf O O Hf Hf O Hf O O O O O O Hf O O O O Hf O Hf O O O O O O O O O Nb O O O O Nb O O Nb O Nb O Nb Nb O Nb O O Nb O O", "tags": "0110000100011010001011010101101001010110101110000001011100011110110101012221211111212112122112121111211222211121222122222222121122211122112211111111111111111111111111111111", "positions_angstrom": [[4.136, 7.156, 6.417], [9.419, 7.936, 15.527], [3.489, 1.353, 13.195], [8.192, 3.64, 8.736], [0.783, 10.255, 6.069], [3.46, 0.611, 9.101], [5.888, 6.121, 8.636], [3.924, 6.364, 11.665], [10.328, 5.417, 8.014], [1.398, 2.364, 6.563], [1.23, 7.497, 5.988], [6.217, 5.427, 13.455], [4.458, 9.571, 14.155], [1.045, 3.868, 6.139], [2.123, 3.399, 9.584], [9.166, 0.664, 8.934], [3.33, 0.616, 7.494], [4.938, 7.411, 9.033], [5.105, 6.372, 12.745], [4.761, 0.127, 6.955], [6.008, 0.619, 10.077], [3.74, 3.012, 14.984], [5.347, 4.935, 7.614], [4.083, 10.142, 11.445], [4.253, 4.158, 8.523], [8.772, 9.282, 16.183], [7.31, 9.97, 7.17], [1.041, 6.443, 10.139], [8.809, 6.678, 12.836], [4.71, 5.647, 6.298], [8.778, 2.391, 9.647], [0.608, 2.029, 7.944], [0.932, 1.259, 5.434], [1.212, 1.181, 10.809], [3.703, 7.352, 7.976], [3.736, 4.904, 11.028], [5.804, 9.42, 7.238], [4.294, 2.412, 10.686], [6.273, 5.428, 16.518], [8.168, 1.87, 6.789], [0.995, 2.268, 9.622], [9.794, 10.191, 6.666], [1.996, 9.903, 13.077], [7.827, 2.219, 10.909], [2.489, 6.889, 12.252], [0.265, 6.257, 5.545], [1.03, 7.616, 7.618], [5.348, 8.243, 6.17], [2.071, 10.156, 7.088], [5.714, 8.797, 8.742], [7.937, 3.423, 7.162], [10.153, 2.999, 10.138], [8.584, 0.428, 7.412], [4.42, 0.806, 10.374], [3.645, 3.712, 9.959], [0.996, 6.991, 11.68], [6.418, 3.913, 6.985], [10.377, 4.962, 6.452], [2.784, 7.264, 5.56], [4.391, 7.399, 10.519], [10.355, 6.222, 12.542], [5.767, 3.905, 13.199], [6.223, 1.11, 12.703], [0.256, 6.779, 8.783], [7.003, 0.899, 11.34], [7.726, 5.502, 12.834], [2.973, 2.084, 6.864], [9.53, 7.859, 9.101], [0.846, 8.879, 5.218], [6.299, 5.91, 14.962], [8.918, 4.305, 6.207], [3.554, 10.228, 12.988], [3.819, 0.286, 24.594], [10.439, 7.284, 23.13], [6.305, 2.035, 22.83], [8.303, 5.241, 20.658], [6.302, 5.534, 22.838], [2.906, 0.23, 19.578], [5.98, 1.961, 15.458], [7.616, 3.192, 20.336], [10.323, 8.731, 18.975], [9.457, 5.776, 19.06], [1.054, 9.033, 22.838], [6.427, 6.813, 17.329], [1.051, 5.535, 22.844], [7.664, 0.096, 17.676], [1.396, 3.234, 13.322], [2.526, 2.035, 24.222], [1.167, 1.238, 12.936], [9.067, 3.783, 24.599], [9.028, 2.04, 22.635], [4.947, 8.788, 18.783], [5.267, 0.344, 20.926], [3.781, 2.042, 22.638], [1.206, 1.41, 15.204], [10.438, 3.784, 23.127], [0.574, 2.142, 17.443], [5.079, 3.74, 21.12], [9.338, 4.837, 17.287], [9.453, 2.16, 20.354], [6.304, 9.034, 22.835], [2.393, 3.013, 17.048], [0.958, 0.064, 17.414], [3.779, 9.032, 22.642], [3.817, 3.784, 24.597], [9.025, 5.533, 22.642], [2.525, 5.533, 24.227], [3.977, 9.273, 20.442], [9.582, 3.132, 18.398], [8.926, 8.934, 20.418], [2.524, 9.033, 24.226], [5.824, 2.162, 20.07], [9.067, 0.287, 24.589], [9.066, 7.284, 24.6], [7.774, 9.033, 24.223], [7.64, 7.317, 20.675], [10.442, 0.285, 23.122], [6.626, 3.783, 24.648], [3.776, 5.533, 22.64], [7.776, 2.035, 24.219], [3.816, 7.283, 24.595], [5.192, 0.285, 23.124], [6.628, 0.286, 24.648], [1.376, 3.783, 24.654], [0.903, 6.797, 19.6], [7.774, 5.533, 24.225], [7.579, 8.824, 18.767], [4.126, 5.357, 20.455], [1.379, 0.285, 24.648], [1.376, 7.286, 24.658], [6.626, 7.285, 24.651], [10.392, 0.038, 20.939], [10.0, 3.946, 21.031], [6.177, 1.447, 18.102], [5.188, 3.784, 23.123], [9.028, 9.03, 22.64], [4.409, 3.072, 18.925], [10.177, 7.314, 21.079], [1.054, 2.036, 22.835], [5.188, 7.282, 23.124], [9.97, 0.436, 13.655], [4.5, 2.516, 17.079], [9.439, 6.56, 16.281], [1.472, 6.172, 17.662], [3.81, 0.543, 16.672], [0.774, 1.684, 19.379], [2.11, 8.437, 19.959], [8.359, 7.545, 11.488], [4.884, 7.3, 20.894], [6.253, 9.667, 16.441], [8.319, 0.545, 19.559], [6.262, 7.381, 19.176], [8.125, 10.216, 11.361], [0.367, 8.658, 15.204], [2.178, 5.502, 20.29], [4.818, 4.69, 16.691], [1.142, 10.21, 19.331], [9.246, 1.134, 16.609], [0.352, 8.532, 11.489], [10.355, -0.001, 15.475], [3.539, 7.848, 16.372], [5.157, 2.282, 13.917], [4.078, 6.26, 18.591], [9.241, 8.897, 10.657], [3.168, 6.137, 16.983], [8.705, 7.677, 14.062], [4.525, 9.496, 16.105], [2.478, 5.355, 15.237], [7.481, 4.417, 16.816], [1.86, 3.632, 15.095], [6.4, 5.501, 19.662], [10.666, 3.815, 16.076]]}, "run_times": ["melt and quench of 2 cells with the learned potential PET-MAD, 64 runs (172 atoms): 2,460 to 5,323 s each on 4 vCPUs (AMD EPYC, Intel Xeon).", "r²SCAN relaxation, 128 runs (172 atoms): 103 to 619 s each on 16 vCPUs (AMD EPYC, Intel Xeon).", "HSE06 single point, 4 runs (172 atoms): 422 to 573 s each on 16 vCPUs (AMD EPYC)."]}